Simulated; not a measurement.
{"formula": "CoSbS", "space_group": "Pbca", "property": "point defect", "of": {"defect": "Cl on S's site"}, "method": {"name": "HSE06 supercell at one k-point, with the atoms held where r²SCAN left them after a search in PBEsol, and corrected for its size", "program": "VASP 6.6.1, with our DFT code for the band gap and the permittivities, and pydefect 0.10.1 for the correction"}, "notes": ["Charges from +1 to −1 were calculated, in a supercell of 96 atoms whose images lie 11.8 Å apart. There, at one mean-value k-point, away from Γ, VASP relaxed ten defect structures with PBEsol, and then, with r²SCAN, the best at each charge that the defect held. A relaxation stops, often at its first step in the second functional, once it is predicted to gain under 4 meV more in the first or 8 meV in the second, and that gain is counted. One that runs out of steps may have up to 50 meV left. The size correction (after Kumagai and Oba) uses a static permittivity of 25 to 29 by axis."], "caution": "Some of these results are doubtful; see the notes after them.", "structure": {"cell": {"a": 5.845, "b": 5.924, "c": 11.669}, "sites": [["Co", "8c", 0.0152, 0.1801, 0.1401], ["Sb", "8c", 0.1297, 0.1916, 0.9305], ["S", "8c", 0.1254, 0.5563, 0.1859]], "relaxed_in": "r²SCAN", "starting_structure": "a calculated one from the Materials Project"}, "values": {"stable_charges": null, "transition_levels": null}, "ground_state": {"method": "r²SCAN", "program": "our DFT code", "energy_above_hull_meV_per_atom": 50, "magnetic_order": "none"}, "notes_on_the_results": {"notes": ["VASP then ran HSE06 on two of the defect's structures and on the perfect cell, with the atoms held. Those are the states that were stable in r²SCAN or might become so, and the hybrid hasn't tested any other charge. The valence-band top is the perfect cell's highest level, moved by r²SCAN's step from its k-point to the true top, and the gap of 1.0 eV is HSE06's by our DFT code. These values leave out spin–orbit coupling, which hardly changes the ground state's gap.", "Its levels in HSE06 aren't settled, since not every run finished soundly.", "Counting from the valence-band top, the study from r²SCAN's energies, in the same gap, has (+1/0) shallow, about 0.011 eV from the conduction-band bottom by a hydrogen-like model.", "These further numbers aren't settled. HSE06 has only a state at a charge of +1, and so no level.", "The remaining notes are on the crystal's structure and ground state.", "The crystal lies 50 meV per atom above another structure of this formula, a measured one (COD 9004094) in space group Pbca too but with its atoms arranged differently.", "In r²SCAN, a gap as narrow as this crystal's is often half the real one, or less."], "on_the_method": {"known_error": "Twenty donors' levels were 0.13 eV from measured ones on average, but the eight deeper than 0.1 eV were 0.3 off and the worst 1.2."}}, "run_times": {"this_property": ["Our DFT code, r²SCAN single point (24 atoms, 24 k-points): 30 s on 4 vCPUs (Intel Xeon).", "Our DFT code, HSE06 single point with band energies (24 atoms, 75 k-points, bands at 8 k-points): 9.8 min on 32 vCPUs (Intel Xeon).", "Our DFT code, HSE06 single point (24 atoms, 75 k-points): 4.2 min on 32 vCPUs (Intel Xeon).", "Our DFT code, r²SCAN single point with band energies (24 atoms, 75 k-points, bands at 4 k-points): 44 s on 4 vCPUs (Intel Xeon).", "Our DFT code, r²SCAN DFPT Γ-point phonons, permittivity and Born charges with their ground state (24 atoms, 100 k-points, further k-points of its own for the field's response): 8.1 min on 16 vCPUs (Intel Xeon).", "pydefect, finite-size charge corrections, 10 runs: 2 to 3 s each on 4 vCPUs, summing to 22 s.", "Its runs, timed or not, include those on the perfect crystal, and the semilocal search for the defect's structures."]}}